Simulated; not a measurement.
{"step": "Ge–Ge + HF → Ge–F + H–Ge", "site": "one of the stack's own Ge–Ge bonds", "place": "0.0 Å into the Ge from interface 1, Ge(001) under GeO₂", "stack": "GeO₂ on Ge(001) (model 2)", "series": ["the reactions of one bond (at Ge2–Ge106, one of the stack's own Ge–Ge bonds) in a stack of GeO₂ on Ge(001) (model 2), by the reagent"], "model": "The clean cell has 192 atoms and is 11.4 × 11.4 Å in the plane. It repeats 18 Å of Ge and 10 Å of amorphous GeO₂, with no vacuum. In the plane the Ge has r²SCAN's lattice constant (a = 5.677 Å). The film is one small, fully bonded network of about 3.7 g/cm³, which stands in for the glass. The channel's atoms with one, two and three bonds to O number 3, 6 and 1 at interface 1, and 3, 3 and 4 at interface 2. The cell is one of 48 networks that were annealed by switching bonds under a model of springs, with four H atoms on chosen sorts of site. The learned potential PET-MAD relaxed the lowest, and r²SCAN chose among eight for a low energy, a clean gap, a small field in the channel and a usual density. The cell was aged until 47 anneals and pushes with PET-MAD proposed nothing that r²SCAN put 0.01 eV lower. r²SCAN then relaxed its atoms and its period. A real interface has many local structures, and this is only one.", "method": "Plane-wave PAW DFT in our DFT code, with waves that fade out about a cutoff of 510 eV and end at 561, the one k-point (¼, ¼, ¼) and 0.01 eV of Gaussian smearing. A model of springs sketched routes for this step, with its possible partners and the sides from which they meet. A learned potential followed those, and proposed 3 routes. The meta-GGA r²SCAN took a single point at each one's top, and relaxed the ends of each, with all atoms free in a fixed lattice. It ran a climbing-image nudged elastic band of five inner images on 2 of them, and the one with about the lowest top is given, with a preference for the named bonds and for low ends. The screened hybrid HSE06 then relaxed that route's ends and band again. The values in the double range-separated hybrid HISS are single points on HSE06's structures. The values in r²SCAN+rVV10 and the GGA RPBE are single points on r²SCAN's structures. The periodic images of each stage's fitted dipole are removed by this study's own model of layered dielectrics. Every functional's start, top and end were solved with a search for lower electronic states. This is one step at one site of one model, and another mechanism can be lower. The energies have no vibrations, tunnelling or temperature.", "known_errors": "Against 10 measured activation energies of H₂'s reaction with dangling bonds and of the H's loss, with zero-point terms, HSE06 was 0.35 eV off on average (16% of their size). That missed our marks, but beat predicting no change between like cases. The others' mean misses were: HISS 0.36 eV (17%), r²SCAN 0.39 eV (18%). At the Si and Ge of a channel, its barriers counted from H₂ in the gas were on average 0.33 eV too low (21%), and its energies to free an H atom 0.48 eV too high (18%). Some of the measured barriers count from H₂ dissolved in the oxide, which could move that first error by 0.1 eV (6%) either way. Those are all in Si, SiGe, SiC or SiO₂, and no other material's, passivant's or step's energy was checked. In 162 cases drawn at random, a wider search from another seed found a top over 0.1 eV lower in r²SCAN for 11, by up to 1.05 eV (65% of its barrier). In 124 cases, VASP's r²SCAN barrier on the same structures differed by 0.01 eV on average (0.9%).", "notes": ["In HSE06 and r²SCAN an atom over 5 Å away moves by over 0.4 Å between the ends, so the energies may include a change in the stack itself.", "In r²SCAN another route's end, with the products placed otherwise, lies 0.05 eV under this one's, so the barrier from there is that much higher."], "conventions": "The reaction energy is the end's less the start's. Each is this route's own local minimum, with the reactants or the products side by side, and their lowest form can lie well under it. Atoms keep their numbers in the clean stack, but for added ones and the site's own H, which follow those, and z runs across the layers. Each near atom is given in one periodic image, so a bond may cross the cell's edge. An IAO charge is an atom's charge in our DFT code's intrinsic atomic orbitals.", "bonds_in_HSE06": {"broken": ["Ge2–Ge106", "F193–H194"], "formed": ["Ge2–H194", "Ge106–F193"]}, "barrier_eV": {"HSE06": 1.94, "HISS": 2.09, "r²SCAN": 1.83, "r²SCAN+rVV10": 1.83, "RPBE": 1.76}, "reverse_barrier_eV": {"HSE06": 1.19, "HISS": 1.31, "r²SCAN": 1.15, "r²SCAN+rVV10": 1.14, "RPBE": 1.05}, "reaction_energy_eV": {"HSE06": 0.76, "HISS": 0.78, "r²SCAN": 0.68, "r²SCAN+rVV10": 0.69, "RPBE": 0.71}, "eV over the neutral site alone and HF in the gas": {"start": {"HSE06": -0.09, "HISS": -0.14, "r²SCAN": -0.33, "r²SCAN+rVV10": -0.51, "RPBE": 0.33}, "top": {"HSE06": 1.86, "HISS": 1.95, "r²SCAN": 1.49, "r²SCAN+rVV10": 1.32, "RPBE": 2.09}, "end": {"HSE06": 0.67, "HISS": 0.64, "r²SCAN": 0.34, "r²SCAN+rVV10": 0.18, "RPBE": 1.04}}, "agreement_of_the_functionals": {"spread_of_the_barrier": "0.33 eV, or 17% of HSE06's barrier", "all_give_the_reaction_energy_one_sign": true}, "paths": {"HSE06": {"distance_along_it_angstrom": [0.0, 0.42, 1.96, 3.27, 4.81, 6.19, 7.8], "uncorrected_energy_eV": [0.0, 0.01, 0.94, 1.94, 0.89, 0.81, 0.75], "lengths_angstrom": {"Ge2–Ge106": [2.56, 2.57, 2.8, 3.28, 3.69, 3.63, 3.47], "Ge2–H194": [2.51, 2.51, 2.24, 1.81, 1.54, 1.55, 1.56], "Ge106–F193": [2.87, 2.85, 2.68, 2.06, 1.76, 1.75, 1.78], "F193–H194": [0.99, 0.99, 0.93, 1.11, 2.06, 2.21, 2.24]}}, "r²SCAN": {"distance_along_it_angstrom": [0.0, 1.09, 2.36, 3.5, 4.99, 6.39, 8.15], "uncorrected_energy_eV": [0.0, 0.07, 1.04, 1.82, 0.83, 0.74, 0.68], "lengths_angstrom": {"Ge2–Ge106": [2.56, 2.59, 2.85, 3.23, 3.61, 3.59, 3.47], "Ge2–H194": [2.52, 2.49, 2.21, 1.79, 1.55, 1.56, 1.56], "Ge106–F193": [2.88, 2.78, 2.72, 2.08, 1.77, 1.76, 1.79], "F193–H194": [1.0, 0.99, 0.94, 1.14, 2.09, 2.2, 2.25]}}}, "hydrogen's_vibrations_in_r²SCAN": {"moving_atoms_with_all_others_held": ["H194"], "harmonic_modes_per_cm": {"start": [893, 1151, 2435], "top": ["352i", 685, 1113], "end": [587, 943, 1904]}, "zero_point_energy_to_add_eV": {"barrier": {"H": -0.166, "D": -0.118}, "reverse_barrier": {"H": -0.101, "D": -0.072}, "reaction_energy": {"H": -0.065, "D": -0.046}}}, "rates": {"about": "Estimates as (kT/h) exp(−barrier/kT), with any zero-point term above, and with no entropy or tunnelling. They are for atoms that already lie as at that end, so the supply of a reactant isn't in them. A barrier under 0.15 eV has none, nor has a path with no top between its ends, or an end that is held or that lies over a dip. The isotope ratio is from the harmonic partition functions of the modes above. An error of 0.1 eV is a factor of 18 at 125 °C, and of 6 at 400 °C.", "forward at 125 °C": {"log10_per_second": {"HSE06": -9.5, "HISS": -11.4, "r²SCAN": -8.1, "r²SCAN+rVV10": -8.1, "RPBE": -7.3}, "spread_in_decades": 4.1, "rate_over_that_with_D_for_every_moving_H": 4.0}, "forward at 400 °C": {"log10_per_second": {"HSE06": -0.1, "HISS": -1.3, "r²SCAN": 0.7, "r²SCAN+rVV10": 0.7, "RPBE": 1.2}, "spread_in_decades": 2.5, "rate_over_that_with_D_for_every_moving_H": 2.3}, "reverse at 125 °C": {"log10_per_second": {"HSE06": -0.9, "HISS": -2.4, "r²SCAN": -0.4, "r²SCAN+rVV10": -0.2, "RPBE": 0.9}, "spread_in_decades": 3.3, "rate_over_that_with_D_for_every_moving_H": 2.5}, "reverse at 400 °C": {"log10_per_second": {"HSE06": 5.0, "HISS": 4.1, "r²SCAN": 5.3, "r²SCAN+rVV10": 5.4, "RPBE": 6.0}, "spread_in_decades": 1.9, "rate_over_that_with_D_for_every_moving_H": 1.8}}, "electrons_in_HSE06": {"gap of Ge, eV": 0.67, "start": {"iao_charges": {"F193": -0.51, "H194": 0.43, "Ge2": 0.41, "Ge106": 0.9}}, "top": {"iao_charges": {"F193": -0.46, "H194": 0.26, "Ge2": 0.33, "Ge106": 1.12}}, "end": {"iao_charges": {"F193": -0.53, "H194": -0.13, "Ge2": 0.65, "Ge106": 1.29}}}, "ends_in_HSE06": {"start": [{"atom": "F193", "bonds_angstrom": {"H194": 0.986}}, {"atom": "H194", "bonds_angstrom": {"F193": 0.986}}, {"atom": "Ge2", "bonds_angstrom": {"O175": 1.86, "Ge8": 2.436, "Ge125": 2.506, "Ge106": 2.56}, "bond_angles_degrees": [98.3, 104.6, 107.8, 111.5, 112.0, 122.6]}, {"atom": "Ge106", "bonds_angstrom": {"O134": 1.758, "O153": 1.781, "Ge97": 2.438, "Ge2": 2.56}, "bond_angles_degrees": [97.8, 105.2, 109.9, 111.0, 112.5, 119.1]}], "end": [{"atom": "F193", "bonds_angstrom": {"Ge106": 1.783}}, {"atom": "H194", "bonds_angstrom": {"Ge2": 1.561}}, {"atom": "Ge2", "bonds_angstrom": {"H194": 1.561, "O175": 1.783, "Ge8": 2.381, "Ge125": 2.5}, "bond_angles_degrees": [89.5, 105.0, 108.3, 109.8, 118.4, 121.2]}, {"atom": "Ge106", "bonds_angstrom": {"O134": 1.74, "O153": 1.765, "F193": 1.783, "Ge97": 2.446}, "bond_angles_degrees": [90.1, 104.1, 105.5, 111.6, 120.7, 126.0]}]}, "near_atoms_in_HSE06_angstrom": {"start": {"H194": [0.42, -0.93, 0.79], "F193": [0.16, -0.26, 1.47], "Ge2": [0.23, -0.38, -1.66], "Ge106": [-1.2, 1.37, -0.46], "O175": [0.77, -1.63, -0.4], "O135": [1.99, 1.83, 1.41], "O153": [-0.4, 2.75, 0.33], "O134": [-2.36, 0.57, 0.6], "O133": [3.56, -0.14, 0.18], "Ge110": [1.23, 3.21, 0.68], "Ge115": [1.95, 1.1, 3.0], "O180": [2.64, -0.48, 2.84], "Ge125": [1.85, 0.95, -3.02], "O143": [-1.97, -0.49, 3.2], "Ge8": [-1.14, -1.85, -3.05], "Ge122": [1.56, -3.19, -0.05], "O187": [0.48, 0.83, 3.89], "Ge130": [3.54, -1.23, 1.52], "O183": [0.19, -2.21, 3.54], "Ge129": [-0.44, -0.63, 3.98], "Ge91": [-2.72, 0.78, 2.29], "O152": [-3.82, -1.75, -0.96], "O172": [2.11, 3.55, -0.8], "Ge97": [-2.56, 2.63, -2.05], "O186": [0.64, -4.1, 1.13], "O158": [3.01, -2.75, 0.82], "O139": [-2.1, 2.36, 2.73], "Ge92": [-3.81, 1.01, -3.32], "Ge83": [-2.4, -0.44, -4.63], "O157": [-3.72, 3.77, -1.31]}, "top, those over 0.1 Å from the start": {"H194": [0.0, 0.0, 0.0], "F193": [-0.31, 0.35, 1.0], "Ge2": [0.41, -0.55, -1.67], "Ge106": [-1.39, 1.71, -0.11], "O175": [1.22, -2.08, -1.15], "O153": [-0.46, 3.06, 0.51], "O134": [-2.77, 1.26, 0.82], "O133": [3.46, -0.17, 0.12], "Ge110": [1.26, 3.32, 0.7], "O180": [2.45, -0.52, 2.72], "O143": [-2.07, -0.34, 3.1], "Ge122": [1.79, -3.38, -0.2], "O187": [0.37, 0.87, 3.76], "O183": [0.03, -2.12, 3.39], "Ge129": [-0.57, -0.57, 3.92], "Ge91": [-2.94, 1.05, 2.54], "O152": [-3.67, -1.67, -0.93], "Ge97": [-2.53, 2.59, -2.15], "O186": [0.72, -4.1, 1.0], "O158": [3.11, -2.83, 0.84], "O139": [-2.32, 2.57, 3.15], "O157": [-3.66, 3.73, -1.38]}, "end, those over 0.1 Å from the start": {"H194": [-1.07, 0.12, -1.52], "F193": [0.37, 1.03, -0.07], "Ge2": [0.22, -0.67, -1.89], "Ge106": [-1.18, 1.9, -0.04], "O175": [0.73, -1.68, -0.5], "O135": [2.2, 2.11, 1.67], "O153": [-0.4, 3.25, 0.79], "O134": [-2.28, 0.86, 0.81], "Ge110": [1.34, 3.39, 0.84], "Ge115": [1.81, 1.08, 3.0], "O180": [2.44, -0.52, 2.78], "O143": [-2.22, -0.52, 3.21], "Ge8": [-1.09, -2.13, -3.24], "O187": [0.1, 0.78, 3.18], "Ge130": [3.4, -1.25, 1.5], "O183": [0.02, -2.21, 3.36], "Ge129": [-0.62, -0.65, 3.82], "Ge91": [-2.9, 0.88, 2.44], "O152": [-3.7, -1.78, -0.98], "Ge97": [-2.44, 2.65, -1.99], "O139": [-2.47, 2.48, 2.99], "Ge92": [-3.67, 0.94, -3.25], "Ge83": [-2.34, -0.53, -4.64]}}, "other_routes_in_r²SCAN": ["Its top lies 0.12 eV over the given one's."], "run_times": ["r²SCAN relaxation in our DFT code (192 atoms): 68 s on 16 vCPUs (AMD EPYC).", "r²SCAN single point with a search for lower states in our DFT code, 4 runs (192 to 194 atoms): 164 to 363 s each on 16 vCPUs (AMD EPYC, AMD EPYC 9755).", "sketches of the reaction's routes from a model of springs: 4 s on 2 vCPUs (AMD EPYC).", "searches for saddles and their ends with a learned potential, and not DFT (194 atoms): 34 s on one shared H100.", "r²SCAN single point in our DFT code, 3 runs (194 atoms): 91 to 165 s each on 16 vCPUs (Intel Xeon).", "r²SCAN relaxation of a reaction's end in our DFT code, 6 runs (194 atoms): 120 to 207 s each on 16 vCPUs (AMD EPYC, Intel Xeon).", "r²SCAN elastic band in our DFT code, 2 runs (194 atoms): 672 to 1,187 s each on 32 vCPUs (AMD EPYC, AMD EPYC 9755).", "HSE06 relaxation in our DFT code (192 atoms): 273 s on 32 vCPUs (AMD EPYC).", "HSE06 single point with a search for lower states in our DFT code (192 atoms): 41 s on one H200.", "HSE06 relaxation of a reaction's end in our DFT code, 2 runs (194 atoms): 223 to 474 s each on 32 vCPUs (AMD EPYC, AMD EPYC 9755).", "HSE06 elastic band in our DFT code (194 atoms): 3,263 s on 32 vCPUs (AMD EPYC).", "HSE06 single point with a search for lower states in our DFT code, 3 runs (194 atoms): 808 to 1,006 s each on 32 vCPUs (AMD EPYC, Intel Xeon).", "HISS single point with a search for lower states in our DFT code, 3 runs (194 atoms): 899 to 1,111 s each on 32 vCPUs (AMD EPYC, Intel Xeon).", "HISS single point with a search for lower states in our DFT code (192 atoms): 61 s on one H200.", "RPBE single point with a search for lower states in our DFT code, 4 runs (192 to 194 atoms): 128 to 353 s each on 16 vCPUs (AMD EPYC, Intel Xeon, Intel Xeon 6975P-C).", "r²SCAN+rVV10 single point with a search for lower states in our DFT code, 4 runs (192 to 194 atoms): 175 to 344 s each on 16 vCPUs (AMD EPYC, AMD EPYC 9755, Intel Xeon, Intel Xeon 6975P-C).", "r²SCAN displacements of hydrogen in our DFT code, 3 runs (194 atoms): 199 to 302 s each on 16 vCPUs (AMD EPYC, Intel Xeon)."]}